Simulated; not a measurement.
{"formula": "La10Se19", "space_group": "P4_2/n", "property": "refractive index and optical absorption", "method": {"name": "r²SCAN+rVV10 by independent particles, moved to HSE06's gap, without excitons, local fields, phonons or spin–orbit coupling", "program": "dft", "known_error": "In our tests on 54 crystals with direct gaps over 1.2 eV, it missed the refractive index measured below the gap by 3% on average, while Abbe numbers were about a quarter too high, and absorption near the edge was often only half the measured."}, "notes": ["Local fields, which are strong in a molecule or a molecular ion, would lower the index most along its bonds, and can halve the birefringence. r²SCAN+rVV10 misplaces the f levels of La, so the transitions from or to them are unreliable.", "The onsets share the error of HSE06's gap. In our tests on 150 semiconductors to which it gave 1 to 4 eV, HSE06 missed the measured gap by 0.3 eV on average, and was up to about 1 eV too narrow in ionic ones.", "Coordinates of k are in the reciprocal axes of the conventional cell."], "caution": "The crystal's structure or ground state is in some doubt; see the notes after the results.", "values": {"refractive_index_at_long_wavelengths": 3.15, "electronic_permittivity": 10.0, "refractive_index_at_589_nm": 4.02, "refractive_index_at_589_nm_by_polarisation": {"across c": 4.47, "along c": 3.12}, "birefringence_at_long_wavelengths": 0.55, "birefringence_at_589_nm": 1.347, "abbe_number": null, "onset_of_direct_absorption_at_1_per_μm_eV": 1.84, "onset_above_band_gap_eV": 0.79, "onset_of_direct_absorption_at_10_per_μm_eV": 1.92, "direct_absorption_at_589_nm_per_μm": 33, "efficiency_of_an_ideal_solar_cell_0.5_μm_thick_by_direct_absorption_percent": 14.6}, "structure": {"origin_choice": 2, "cell": {"a": 9.462, "c": 17.107}, "sites": [["La", "4e", 0.75, 0.25, 0.1153], ["La", "8g", 0.043, 0.1528, 0.3795], ["La", "8g", 0.0543, 0.1482, 0.8964], ["Se", "2a", 0.25, 0.25, 0.25], ["Se", "4e", 0.75, 0.25, 0.4341], ["Se", "8g", 0.028, 0.6786, 0.2504], ["Se", "8g", 0.0486, 0.1522, 0.0736], ["Se", "8g", 0.0525, 0.1488, 0.5631], ["Se", "8g", 0.0708, 0.6145, 0.7492]], "relaxed_in": "r²SCAN+rVV10", "starting_structure": "a calculated one from the Materials Project"}, "ground_state": {"method": "r²SCAN+rVV10", "program": "dft", "energy_above_hull_meV_per_atom": 0, "magnetic_order": "none"}, "notes_on_the_results": {"notes": ["Every transition is moved up by 0.28 eV, which makes the least direct gap 1.17 eV, as in HSE06. The band gap in HSE06 is 1.05 eV, and without phonons nothing is absorbed between the two.", "The transition across r²SCAN+rVV10's least direct gap, at a point near k = (0.08, 0.03, 0), is forbidden or nearly so: its Kane energy 2|p|²/m is under 0.01 eV. The first transition at that point whose mean Kane energy is 1 eV or more lies 0.78 eV higher.", "Direct absorption that is under 1 per μm, but can still matter in a thick piece, begins at the least direct gap of 1.17 eV.", "Some polarisation reaches 1 per μm at 1.82 eV, and at 1.93 eV all of them do, a spread of 0.11 eV. By axis, it is first reached at 1.82 eV across c and 1.93 eV along c.", "Up to 8 eV, the mean ε₂, smoothed by 0.1 eV, has peaks of 11 at 2.4 eV, 10 at 4.3 eV and 11 at 5.4 eV.", "Light of 589 nm lies above the direct gap, so the index there is the real part of a complex one, which we haven't tested and which can change fast with the wavelength. The mean index doesn't rise from 656 nm to 486, where it is 4.37 and 3.03, so it has no Abbe number.", "The mean indices, the absorption, its onsets and the efficiency are from n and k averaged over the three principal polarisations, whose permittivities are the eigenvalues of the complex tensor. The electronic permittivity is the mean of those eigenvalues in the static limit, and so needn't be the mean index squared. At 589 nm the three polarisations have indices of 3.12, 4.47 and 4.47, and coefficients 4πk/λ of 1.3, 49 and 49 per μm. Where the polarisations differ much, a real film or powder can be far from their mean, depending on its grains' size and orientation.", "Sunlight (AM1.5G) offers 45.8 mA/cm² above the band gap of 1.05 eV, of which a film 500 nm thick on a mirror, with no reflection at its front, absorbs 21.6 by direct transitions. With only the radiative loss of a perfect absorber with that gap, a film's efficiency would be 14.6%.", "The remaining notes are on the crystal's structure and ground state.", "At its size, the gap in r²SCAN+rVV10 is typically 20 to 40% too narrow, by our tests, and can be under half the real one."]}, "run_times": {"this_property": ["HSE06 single point with band energies (58 atoms, 4 k-points, bands at 2 k-points): 69 s on 32 vCPUs (AMD EPYC).", "r²SCAN+rVV10 single point with independent-particle optics (58 atoms, 36 k-points, 18-point k-mesh for the optics, 927 bands, k·p interpolation between the k-points): 4.9 min on 16 vCPUs (AMD EPYC).", "r²SCAN+rVV10 single point with independent-particle optics (58 atoms, 36 k-points, 1 k-point for the optics, 326 empty bands): 3.0 min on 16 vCPUs (AMD EPYC).", "Together these used 2.7 vCPU-hours."]}}